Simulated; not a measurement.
{"formula": "Ba2Cu2FeF12", "space_group": "P-1", "property": "magnetic ground state among collinear orders", "method": {"name": "r²SCAN+U (U = 2.5 eV on Fe)", "program": "dft", "known_error": "On oxides and halides with a U in our tests, it told rightly whether a magnet has a net moment or is an antiferromagnet in 158 of 184, missed measured ordered moments by 0.3 μB on average, and gave an order to 10 of 11 that really have none. Its competing phases and elements may have used one too. Put on one zero, their energies agreed within 0.13 meV per atom in nine of ten, but about one magnetic run in fifty ended in another state."}, "notes": ["The moments are spins alone, and a site's is that within a sphere whose radius is about 0.4 of its atom's shortest bond.", "A label such as F1 counts that element's sites, in the structure's order."], "caution": "Some of these results are doubtful; see the notes after them.", "structure": {"cell": {"a": 5.317, "b": 6.872, "c": 7.36, "alpha": 64.7, "beta": 70.19, "gamma": 73.86}, "sites": [["Ba", "2i", 0.2078, 0.295, 0.2664], ["Cu", "2i", 0.4408, 0.7247, 0.3353], ["Fe", "1a", 0, 0, 0], ["F", "2i", 0.0411, 0.7149, 0.0035], ["F", "2i", 0.0953, 0.888, 0.2657], ["F", "2i", 0.2559, 0.4672, 0.5424], ["F", "2i", 0.3275, 0.8448, 0.5395], ["F", "2i", 0.3777, 0.0201, 0.8479], ["F", "2i", 0.4769, 0.3998, 0.8615]], "relaxed_in": "r²SCAN+U (U = 2.5 eV on Fe)", "starting_structure": "a guess, made by putting other elements into another crystal's structure, and relaxing or resizing it with learned potentials"}, "values": {"magnetic_order": "antiferromagnetic", "kind_of_order_is_decided_in_this_method": false, "net_moment_μB_per_formula_unit": 0.0, "site_moments_μB": {"Cu": [1.0, -1.0], "Fe": [4.04, -4.04], "F1": [0.1, -0.1], "F3": [0.13, -0.13], "F4": [0.11, -0.11], "F6": [0.09, -0.09]}, "list_of_orders": [{"order": "the ground state's order (spins opposed in none of the Cu–Cu pairs at 3.06 Å, all of the Cu–Fe pairs at 3.55 Å, none at 5.56 Å, all of the Cu–Cu pairs at 5.57 Å and none at 5.59 Å)", "energy_meV_per_magnetic_atom": -23}, {"order": "Cu opposed to Fe (spins opposed in none of the Cu–Cu pairs at 3.06 Å, all of the Cu–Fe pairs at 3.55 Å, all at 5.56 Å, none of the Cu–Cu pairs at 5.57 Å and none at 5.59 Å)", "energy_meV_per_magnetic_atom": -22}, {"order": "spins opposed in none of the Cu–Cu pairs at 3.06 Å, half of the Cu–Fe pairs at 3.55 Å, half at 5.56 Å, none of the Cu–Cu pairs at 5.57 Å and all at 5.59 Å", "energy_meV_per_magnetic_atom": -11.0}, {"order": "parallel spins", "energy_meV_per_magnetic_atom": 0}, {"order": "spins opposed in all of the Cu–Cu pairs at 3.06 Å, all of the Cu–Fe pairs at 3.55 Å, none at 5.56 Å, all of the Cu–Cu pairs at 5.57 Å and all at 5.59 Å", "energy_meV_per_magnetic_atom": 16.4}]}, "ground_state": {"method": "r²SCAN+U", "program": "dft", "energy_above_hull_meV_per_atom": 0}, "notes_on_the_results": {"notes": ["By their coarse meshes of k-points, the list's energies can be several meV off.", "The magnetic order is undecided, since the lowest states are too close to rank with confidence. One of them has a net moment of 2.0 μB per formula unit, and the values are for another. Spins are parallel out to 3.06 Å, and opposed in all of the Cu–Fe pairs at 3.56 Å and in none of the Cu–Cu pairs at 4.73 Å.", "This is the lowest state found from 13 collinear starts. The list's distances and energies, per Cu or Fe atom, are from rougher runs with fewer k-points, on the structure relaxed from parallel spins. With the two compared states relaxed and with the full k-points, this state lies 25 meV per Cu or Fe atom below parallel spins. The list leaves out further states, from −11.0 up.", "The electrons with a U may settle in several states, and this is the lowest that a search found in this cell.", "The crystal has moments on Cu, which has no U, and in our tests on such compounds so narrow a gap in r²SCAN+U was typically a seventh of HSE06's."]}}